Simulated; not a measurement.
{"formula": "KCaMnBr5", "space_group": "C2/c", "property": "electric field gradients and quadrupole couplings", "method": {"name": "r²SCAN+U+rVV10 (U = 1.7 eV on Mn)", "program": "dft", "known_error": "In our tests on 74 crystals, none a known magnet or with a U, 83 quadrupole couplings lay typically 10% from the measured ones, but small ones can be far off, and in four salts with nearly degenerate d orbitals Fe's Mössbauer splittings were mostly 1.6 to 3 times too large."}, "notes": ["The gradients are for atoms at rest. Vzz is the tensor's principal value of largest size. A coupling is the size of eQVzz/h, for the isotope's tabulated quadrupole moment Q (Stone, IAEA, INDC(NDS)-0833, 2021). A site's number counts its element's sites in the structure's order.", "The gradients are those of the magnetic state, whose order, uneven filling of the orbitals or slight distortion can give a site a gradient or an asymmetry that the structure's symmetry forbids. Where it makes a site's atoms differ, the largest is given. An NQR line leaves out the hyperfine field of that order, which would split it.", "The remaining notes are on the crystal's structure and ground state.", "In our tests on five chlorides and bromides, the gap in r²SCAN with a U was up to 1.5 eV too narrow.", "r²SCAN+U+rVV10 can choose the wrong magnetic order, or give one to a crystal that really has none."], "caution": "Some of these results are doubtful; see the notes after them.", "values": {"sites": {"K": {"Vzz_1e21_V_per_m2": 1.88, "asymmetry": 0.01, "isotope": "39K", "quadrupole_coupling_size_MHz": 2.74, "highest_NQR_line_MHz": 1.37}, "Ca": {"Vzz_1e21_V_per_m2": -2.32, "asymmetry": 0.21, "isotope": "43Ca", "quadrupole_coupling_size_MHz": 2.28, "highest_NQR_line_MHz": 0.487}, "Mn": {"Vzz_1e21_V_per_m2": -1.47, "asymmetry": 0.93, "isotope": "55Mn", "quadrupole_coupling_size_MHz": 11.7, "highest_NQR_line_MHz": 3.13}, "Br1": {"Vzz_1e21_V_per_m2": -6.75, "asymmetry": 0.99, "isotope": "79Br", "quadrupole_coupling_size_MHz": 50.4, "highest_NQR_line_MHz": 29.0}, "Br2": {"Vzz_1e21_V_per_m2": 14.1, "asymmetry": 0.34, "Vzz_axis": "towards a neighbouring Mn", "isotope": "79Br", "quadrupole_coupling_size_MHz": 106, "highest_NQR_line_MHz": 53.8}, "Br3": {"Vzz_1e21_V_per_m2": 14.0, "asymmetry": 0.18, "Vzz_axis": "towards a neighbouring Mn", "isotope": "79Br", "quadrupole_coupling_size_MHz": 105, "highest_NQR_line_MHz": 52.6}}}, "structure": {"cell": {"a": 9.266, "b": 12.472, "c": 10.126, "beta": 112.34}, "sites": [["K", "4e", 0, 0.3511, 0.25], ["Ca", "4a", 0, 0, 0], ["Mn", "4e", 0, 0.6824, 0.25], ["Br", "4e", 0, 0.093, 0.25], ["Br", "8f", 0.1307, 0.2066, 0.6217], ["Br", "8f", 0.1779, 0.4352, 0.9487]], "relaxed_in": "r²SCAN+U+rVV10 (U = 1.7 eV on Mn)", "starting_structure": "a calculated one from the Alexandria database"}, "ground_state": {"method": "r²SCAN+U+rVV10", "program": "dft", "energy_above_hull_meV_per_atom": 56, "magnetic_order": "antiferromagnetic", "kind_of_order_is_decided_in_this_method": false}, "notes_on_the_results": {"notes": ["By Löwdin's projections, Br1's p orbital along the axis of Vzz holds 1.90 electrons, and the two across it 1.84 each on average; Br2's p orbital along the axis of Vzz holds 1.80 electrons, and the two across it 1.91 each on average; Br3's p orbital along the axis of Vzz holds 1.79 electrons, and the two across it 1.91 each on average. These counts move charge from anions to cations, so they compare only between sites with like neighbours, and to about 0.03 electron. In our tests an imbalance of under 0.2 electron followed the gradient poorly.", "Where the asymmetry is near 1, Vzz's sign and axis say little.", "The remaining notes are on the crystal's structure and ground state.", "The magnetic order is undecided, since the lowest states are too close to rank with confidence.", "The gap depends on the order: in r²SCAN+U+rVV10 and on the same k-points, another state, with a net moment of 5.0 μB per formula unit, has a gap that is 0.25 eV narrower."]}, "run_times": {"this_property": ["r²SCAN+U+rVV10 single point with electric field gradients (32 atoms, 48 k-points, spin-polarised): 1.7 min on 16 vCPUs (Intel Xeon).", "r²SCAN+U+rVV10 single point (32 atoms, 48 k-points, spin-polarised): 2.2 min on 16 vCPUs (Intel Xeon).", "Together these used 63 vCPU-minutes."]}}